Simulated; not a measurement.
{"formula": "Zn2GeO4", "space_group": "R-3", "property": "Seebeck coefficient against doping and temperature", "of": {"carriers": "holes"}, "method": {"name": "Boltzmann equation at a constant relaxation time, on HSE06's bands with spin–orbit coupling, as our own script fitted them to its levels and r²SCAN's", "program": "The DFT code and BoltzTraP2 26.3.1", "known_error": "In our only tests with gaps over 1 eV in r²SCAN, on three oxides and TiCoSb, whose gaps reach 2.2 eV, it fell short of all 14 measured coefficients, typically by a third."}, "notes": ["BoltzTraP2 interpolated the bands from 84 k-points that symmetry leaves distinct, and misses further points near the edges by about 3 meV.", "Each mass is that of one parabolic band with as many holes and the same conductivity or Seebeck coefficient.", "The values without an axis are for grains of all orientations side by side.", "While one sign of carrier conducts, the coefficient depends on how the relaxation time changes with energy, and not on its length. The second set of values has scattering in proportion to the density of states, which in doped crystals missed measurements by more, nearly always falling short, and sometimes had the wrong sign.", "Doping only moves the Fermi level in the static crystal's bands, which is crude at 10²¹ per cm³. Phonon drag and polarons are left out, and whether the crystal can be so doped or so heated isn't calculated.", "The remaining notes are on the crystal's structure and ground state.", "A real form can lie above another if it is made at high pressure or temperature. DFT can also misrank two forms, as r²SCAN puts rutile above anatase, and hcp Co above bcc.", "The gap in r²SCAN is typically 20 to 30% too narrow, by our tests."], "caution": "Some of these results are doubtful; see the notes after them.", "values": {"net_doping_per_cm3": [1e+18, 1e+19, 1e+20, 1e+21], "seebeck_coefficient_microvolt_per_K": {"300 K": [768, 570, 371, 171], "600 K": [813, 614, 416, 216], "900 K": [838, 640, 441, 242]}, "seebeck_coefficient_with_scattering_by_density_of_states_microvolt_per_K": {"300 K": [725, 527, 332, 148], "600 K": [791, 592, 394, 196], "900 K": [823, 624, 426, 227]}, "seebeck_coefficient_by_axis_microvolt_per_K": {"a": {"300 K": [816, 618, 424, 260], "600 K": [901, 702, 504, 304], "900 K": [907, 708, 510, 308]}, "c": {"300 K": [763, 564, 366, 161], "600 K": [793, 594, 395, 192], "900 K": [813, 615, 416, 214]}}, "conductivity_over_relaxation_time_1e18_per_ohm_m_s": {"300 K": [0.0058, 0.058, 0.58, 5.5], "600 K": [0.0041, 0.041, 0.41, 3.8], "900 K": [0.003, 0.03, 0.3, 2.8]}, "conductivity_over_relaxation_time_by_axis_1e18_per_ohm_m_s": {"a": {"300 K": [0.00084, 0.0084, 0.083, 0.81], "600 K": [0.0011, 0.011, 0.11, 1.2], "900 K": [0.0012, 0.012, 0.12, 1.2]}, "c": {"300 K": [0.016, 0.16, 1.6, 15], "600 K": [0.01, 0.1, 0.99, 9.1], "900 K": [0.0066, 0.066, 0.66, 6.0]}}, "fermi_level_below_the_valence_band_top_eV": {"300 K": [-0.17, -0.11, -0.05, 0.02], "600 K": [-0.4, -0.28, -0.16, -0.03], "900 K": [-0.64, -0.46, -0.28, -0.09]}, "conductivity_mass_in_electron_masses": {"300 K": [4.8, 4.8, 4.8, 5.2], "600 K": [6.9, 6.9, 6.9, 7.4], "900 K": [9.4, 9.4, 9.4, 10]}, "seebeck_mass_in_electron_masses": {"300 K": [8.4, 8.4, 8.3, 7.4], "600 K": [5.9, 5.9, 5.9, 5.5], "900 K": [4.8, 4.8, 4.8, 4.6]}, "highest_power_factor_over_relaxation_time_1e10_W_per_m_K2_s": {"300 K": 16, "600 K": 18, "900 K": 17}, "doping_at_that_power_factor_per_cm3": {"300 K": 8e+20, "600 K": 1e+21, "900 K": 1e+21}, "seebeck_coefficient_at_that_power_factor_microvolt_per_K": {"300 K": 191, "600 K": 216, "900 K": 242}, "gap_of_these_bands_eV": 4.06}, "structure": {"cell": {"a": 14.249, "c": 9.516}, "sites": [["Zn", "18f", 0.0215, 0.2117, 0.0843], ["Zn", "18f", 0.0243, 0.2152, 0.4172], ["Ge", "18f", 0.0196, 0.2143, 0.7498], ["O", "18f", 0.0027, 0.3279, 0.7485], ["O", "18f", 0.0842, 0.2088, 0.9037], ["O", "18f", 0.0877, 0.2106, 0.5976], ["O", "18f", 0.1015, 0.2142, 0.2501]], "relaxed_in": "r²SCAN", "starting_structure": "a measured one from the Crystallography Open Database"}, "ground_state": {"method": "r²SCAN", "program": "dft", "energy_above_hull_meV_per_atom": 8, "magnetic_order": "none"}, "notes_on_the_results": {"notes": ["The bands are r²SCAN's, corrected by a fit to HSE06's own levels at 34 k-points. Near the edges the fit misses a point that is left out of it by about 4 meV, on average.", "The bands have a gap of 4.06 eV, against a gap of 2.73 eV in r²SCAN with spin–orbit coupling.", "Within 0.3 eV of their top, the valence bands have maxima at Γ (one valley), at Γ (one valley, 0.03 eV lower), at Γ (one valley, shared by 2 bands, 0.06 eV lower), at Γ (one valley, shared by 2 bands, 0.13 eV lower) and further off at other points. Valleys with a barrier of under 15 meV between them count as one.", "The highest power factor is sought among the dopings of 10¹⁷ to 10²¹ per cm³ that give the coefficient the carriers' own sign, and leave the Fermi level within 0.5 eV of the gap. At 600 and 900 K it is still rising at one of those limits.", "The remaining notes are on the crystal's structure and ground state.", "The crystal lies 8 meV per atom above another structure of this formula, one from Alexandria in space group P4_122."]}, "run_times": {"this_property": ["r²SCAN+SOC single point with band energies, 5 runs (42 atoms, 3×3×3 k-mesh): from 31 s (bands at 4 k-points) to 1.9 min (bands at 45 k-points) on 16 vCPUs (AMD EPYC), summing to 6.0 min.", "Gaussian-process model of a hybrid's correction to the bands, 3 runs: 1 to 2 s each on 4 vCPUs (AMD EPYC), summing to 4 s.", "HSE06+SOC single point with band energies, 5 runs (42 atoms, 2×2×2 k-mesh, bands at 6 k-points, light settings): 4.2 to 4.7 min each on 32 vCPUs (AMD EPYC), summing to 22 min.", "BoltzTraP2, band interpolation and Boltzmann transport (42 atoms, 28 bands, 84 irreducible k-points): 7 s on 4 vCPUs (AMD EPYC).", "BoltzTraP2, band interpolation and search for valleys (42 atoms, 28 bands, 84 irreducible k-points): 2 s on 4 vCPUs (AMD EPYC).", "Together these used 13 vCPU-hours."]}}